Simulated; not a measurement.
{"formula": "FeRh4Pt5", "space_group": "Pmmm", "property": "Bader charges", "method": {"name": "r²SCAN, with Bader's analysis of the density", "program": "our DFT code", "known_error": "In our tests on over 100 crystals, our DFT code's and VASP's mean charges of an element differed by 0.01 e in the median, and by about 0.3 e at most, in perchlorates, where our DFT code's match a calculation with all the electrons."}, "notes": ["Sites are numbered by element in the order of the structure's list, and are given only where an element's atoms differ by 0.05 e or more.", "A Bader charge is not an oxidation state: in a salt it's usually smaller, and in an alloy it also counts how the atoms share the space.", "Our own script averages the atoms' charges, and gives any maximum of the density on a bond between two like atoms of a non-metal or metalloid to those atoms.", "Electrons between the atoms, as in an electride, count as an atom's unless the density has a maximum there.", "The values leave out spin–orbit coupling.", "The remaining notes are on the crystal's structure and ground state.", "r²SCAN puts the magnetic metals Cr, Fe and Co too low in energy beside many of their compounds, so one that has been made can seem unstable, most of all where that element is among its competing phases.", "The magnetic orders were compared without spin–orbit coupling, which is strong on Rh, and can change which is lowest.", "r²SCAN can give a metal moments that are too large, or that the real one lacks, and can choose the wrong order."], "caution": "The crystal's structure or ground state is in some doubt; see the notes after the results.", "values": {"mean_charges_e": {"Fe": 0.86, "Rh": 0.17, "Pt": -0.31}, "charges_of_unlike_sites_e": {"Pt1": -0.19, "Pt2": -0.46, "Pt3": -0.21}, "mean_basin_volumes_Å3": {"Fe": 10.0, "Rh": 13.6, "Pt": 16.0}}, "structure": {"cell": {"a": 2.727, "b": 3.872, "c": 13.698}, "sites": [["Fe", "1a", 0, 0, 0], ["Rh", "2q", 0, 0, 0.1987], ["Rh", "2q", 0, 0, 0.4005], ["Pt", "1h", 0.5, 0.5, 0.5], ["Pt", "2t", 0.5, 0.5, 0.0976], ["Pt", "2t", 0.5, 0.5, 0.2978]], "relaxed_in": "r²SCAN", "starting_structure": "a calculated one from the Alexandria database"}, "ground_state": {"method": "r²SCAN", "program": "our DFT code", "energy_above_hull_meV_per_atom": 47, "magnetic_order": "ferromagnetic", "kind_of_order_is_decided_in_this_method": false}, "notes_on_the_results": {"notes": ["The remaining notes are on the crystal's structure and ground state.", "The magnetic order is undecided, since the lowest states are too close to rank with confidence."]}, "run_times": {"this_property": ["Our DFT code, r²SCAN single point with Bader charges (10 atoms, 576 k-points, spin-polarised): 75 s on 16 vCPUs (AMD EPYC)."]}}